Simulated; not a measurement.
{"formula": "BaMn2CmO5", "space_group": "P4/mmm", "property": "relaxed structure and formation energy", "method": {"name": "r²SCAN+U (U = 1.7 eV on Mn)", "program": "dft", "known_error": "On oxides and halides with a U in our tests, it missed measured formation enthalpies by 0.03 eV per atom and volumes by 1% on average."}, "notes": ["DFT took every step of the relaxation. No distortion of lower symmetry was looked for, except any that an order of spins or orbitals brings, so the crystal may be unstable against one.", "The values with spin–orbit coupling rest on a further run, with no atom moved and the spins started along c. All the others leave it out. With Pa to Cm we haven't tested the coupling's effect on the formation energy against measurement, and it can differ much between functionals and between programs.", "The hull is built from a list of measured and predicted phases of these elements, in the same method. Most of those were relaxed by a learned potential and then loosely by DFT, which in a few left the potential's cell as it was.", "The energies of the metals with a U, and of O₂, F₂ and Cl₂, each have a shift that is fitted to measured formation enthalpies.", "The density takes Cm's mass number as 247.", "The states at the Fermi level are averaged over about 0.1 eV.", "A label such as O1 counts that element's sites, in the structure's order.", "Our list of phases has no other structure of this formula, so none was compared.", "Nearly all the compounds of Cm from which the hull is built are copies of like elements' compounds, so a missing competing phase is likelier than usual.", "Curium has no stable isotope, so this crystal is radioactive.", "r²SCAN+U can choose the wrong magnetic order, or give one to a crystal that really has none."], "caution": "Some of these results are doubtful; see the notes after them.", "structure": {"cell": {"a": 3.974, "c": 7.681}, "sites": [["Ba", "1a", 0, 0, 0], ["Mn", "2h", 0.5, 0.5, 0.263], ["Cm", "1b", 0, 0, 0.5], ["O", "1c", 0.5, 0.5, 0], ["O", "4i", 0, 0.5, 0.3071]], "relaxed_in": "r²SCAN+U (U = 1.7 eV on Mn)", "before_relaxation": {"source": "a guess, made by putting other elements into another crystal's structure, with its cell estimated from like compounds, by learned potentials and a fit to DFT's volumes", "space_group": "P4/mmm", "cell": {"a": 3.929, "c": 7.709}, "sites": [["Ba", "1a", 0, 0, 0], ["Mn", "2h", 0.5, 0.5, 0.2645], ["Cm", "1b", 0, 0, 0.5], ["O", "1c", 0.5, 0.5, 0], ["O", "4i", 0, 0.5, 0.3106]]}}, "values": {"formation_energy_eV_per_atom": -2.751, "energy_above_hull_meV_per_atom": 0, "band_gap_eV": 0.0, "states_at_fermi_level_per_eV_per_atom": 0.09, "unenhanced_sommerfeld_coefficient_mJ_per_K2_per_mol_of_atoms": 0.2, "density_g_per_cm3": 7.86, "volume_Å3_per_atom": 13.48, "magnetic_order": "ferrimagnetic", "kind_of_order_is_decided_in_this_method": false, "net_moment_μB_per_formula_unit": 6.96, "formation_energy_with_spin_orbit_eV_per_atom": -2.741, "band_gap_with_spin_orbit_eV": 0.0, "states_at_fermi_level_with_spin_orbit_per_eV_per_atom": 0.09, "dimensions_of_bonding": 3, "is_polar": false, "nearest_neighbours_Å": {"Mn–O": 2.02, "Cm–O": 2.48, "Ba–O": 2.81}, "neighbours": {"Ba": "12 O (4 at 2.81 and 8 at 3.08 Å) [BaO₁₂ cuboctahedron]", "Mn": "5 O at 2.02 Å [MnO₅ square pyramid]", "Cm": "8 O at 2.48 Å [CmO₈ cube]", "O1": "2 Mn at 2.02 Å (180° apart) and 4 Ba at 2.81 Å", "O2": "2 Mn at 2.02 Å (161° apart), 2 Cm at 2.48 Å and 2 Ba at 3.08 Å"}, "shortest_distances_of_other_pairs_Å": {"Mn–Cm": 3.35, "Ba–Mn": 3.46, "Mn–Mn": 3.64, "Ba–Cm": 3.84, "Ba–Ba": 3.97, "Cm–Cm": 3.97}, "lowest_mixture_of_other_formulas": [{"formula": "Ba5Mn4Cm8O21", "space_group": "I4/m", "share_of_atoms": 0.325, "formation_energy_eV_per_atom": -3.099, "structure_is_by_analogy": true}, {"formula": "Ba2Mn2O5", "space_group": "Ama2", "share_of_atoms": 0.308, "formation_energy_eV_per_atom": -2.559, "structure_is_from": "our own calculations"}, {"formula": "MnCmO3", "space_group": "Pnma", "share_of_atoms": 0.214, "formation_energy_eV_per_atom": -2.889, "structure_is_by_analogy": true}, {"formula": "MnO", "space_group": "Fm-3m", "share_of_atoms": 0.154, "formation_energy_eV_per_atom": -1.97, "structure_is_from": "the Materials Project"}], "energy_above_that_mixture_meV_per_atom": -36}, "notes_on_the_results": {"notes": ["Through its 12 O, Ba shares faces with 4 Ba, 8 Mn and 2 Cm, and corners with 4 Ba and 8 Cm. Through its 5 O, Mn shares faces with 4 Ba, edges with 4 Cm, and corners with 5 Mn (Mn–O–Mn 161 to 180°). Through its 8 O, Cm shares faces with 2 Ba, edges with 8 Mn and 4 Cm, and corners with 8 Ba.", "The formation energy is relative to bcc Ba, Mn's fitted energy, antiferromagnetic distorted double hcp Cm and O₂'s fitted energy.", "The relaxed crystal is itself among the listed phases, one built by analogy with a form of BaNdMn₂O₅.", "The magnetic order is undecided, since most of the net moment is that of Cm spins, alone or in chains or layers, on which the other spins' couplings largely cancel, and no order was obtained that differs only in that these alternate.", "In its magnetic order, a distortion shifts atoms by up to 0.01 Å, which is averaged out in the structure that is given.", "Occupations of the d shells' natural orbitals, out of 1 for each spin, with U = 1.7 eV on Mn: Mn, majority 1.00, 0.99 × 2, 0.95, 0.75 and minority 0.16, 0.13, 0.07 × 2, 0.06.", "The electrons with a U may settle in several states, and this is the lowest that a search found in this cell.", "The crystal comes out as a metal with its U, which suits insulators: a U favours moments, and an order of charges or orbitals that would open a gap can be missed."]}, "run_times": {"relaxation_and_ground_state": ["r²SCAN+U single point, 20 runs (spin-polarised): from 16 s (9 atoms, 75 k-points, light settings) to 2.3 min (9 atoms, 784 k-points) on 4 vCPUs, summing to 12 min.", "r²SCAN+U single point, 3 runs (18 atoms, spin-polarised): from 6 s (72 k-points, light settings) to 19 s (392 k-points) on 16 vCPUs (AMD EPYC), summing to 33 s.", "r²SCAN+U search for the lowest filling of the orbitals, 2 runs (9 atoms, 18 k-points, spin-polarised, light settings): 8 to 37 s each on 4 vCPUs.", "r²SCAN+U relaxation, 3 runs (spin-polarised): from 83 s (18 atoms, 196 k-points, 6 steps) to 3.6 min (9 atoms, 294 k-points, 6 steps) on 16 vCPUs (Intel Xeon), summing to 6.8 min.", "r²SCAN+U single point with band energies (9 atoms, 784 k-points, bands at 186 k-points, spin-polarised): 3.0 min on 16 vCPUs (Intel Xeon).", "r²SCAN+U single point with density of states (9 atoms, 144 k-points, 1,152-point k-mesh for the density of states, spin-polarised): 75 s on 16 vCPUs (Intel Xeon).", "r²SCAN+U+SOC single point with density of states (9 atoms, 144 k-points, 1,152-point k-mesh for the density of states): 73 s on 16 vCPUs (Intel Xeon).", "Together these used 4.2 vCPU-hours."]}}